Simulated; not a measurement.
{"formula": "Ag2In2TeSe3", "space_group": "C2", "property": "self-trapping of a carrier as a small polaron", "of": {"carrier": "electron"}, "method": {"name": "r²SCAN+rVV10 supercell at one k-point, searched from several distortions in PBEsol, with the carrier's self-interaction avoided by taking its energy from an orbital of the distorted, neutral cell and its forces from a run with a twentieth of it", "program": "VASP 6.6.1, with our DFT code for the permittivities", "known_error": "In 34 cases in oxides and halides, of which only three were free holes, it agreed with measurement on whether a carrier traps itself."}, "notes": ["A starting distortion around a single atom was calculated for In, and for no other element.", "Only a few of the crystal's bonds and sites were distorted, so a trap elsewhere isn't ruled out.", "The values leave out spin–orbit coupling.", "The remaining notes are on the crystal's structure and ground state.", "r²SCAN+rVV10 puts Cu's and Ag's filled d levels too high, so such a compound's gap is typically 0.6 to 1.1 eV too narrow, and can close."], "values": {"trapping_energy_eV": 0.0}, "structure": {"cell": {"a": 13.485, "b": 6.165, "c": 6.248, "beta": 116.81}, "sites": [["Ag", "4c", 0.1331, 0, 0.8679], ["In", "4c", 0.1272, 0.5196, 0.3848], ["Te", "2a", 0, 0.2526, 0], ["Se", "2b", 0, 0.7603, 0.5], ["Se", "4c", 0.2507, 0.2659, 0.7412]], "relaxed_in": "r²SCAN+rVV10", "starting_structure": "a calculated one from the Open Quantum Materials Database"}, "ground_state": {"method": "r²SCAN+rVV10", "program": "our DFT code", "energy_above_hull_meV_per_atom": 8, "magnetic_order": "none"}, "notes_on_the_results": {"notes": ["The supercell has 48 atoms, and its images lie 11.5 Å apart. In that cell, at one mean-value k-point, away from Γ, VASP relaxed two starting distortions with PBEsol, in which none bound the electron, and then the likeliest of them with r²SCAN+rVV10. In r²SCAN+rVV10, at that k-point, the undistorted cell's lowest empty orbital is 43% on Se, 28% on In, 16% on Ag and 14% on Te, counting only what lies within spheres about the atoms, which would miss much of it if it is s-like.", "No self-trapped electron was found. From the likeliest starting structure it spread too far to count as localised in both functionals, even when the forces that it exerts on the atoms were artificially increased. So the trapping energy is given as 0. A large polaron, wider than the cell, isn't ruled out."]}, "run_times": {"this_property": ["Our DFT code, r²SCAN single point, 2 runs (8 atoms): 10 s (36 k-points) and 22 s (180 k-points) on 4 vCPUs (AMD EPYC).", "Our DFT code, r²SCAN single point with band energies (8 atoms, 96 k-points, bands at 180 k-points): 14 s on 16 vCPUs (AMD EPYC).", "Our DFT code, r²SCAN single point with band energies, 3 runs (8 atoms, 96 k-points): from 13 s (bands at 6 k-points) to 16 s (bands at 15 k-points) on 4 vCPUs (AMD EPYC), summing to 43 s.", "Our DFT code, r²SCAN DFPT permittivity and Born charges with their ground state (8 atoms, 32 k-points): 1.9 min on 16 vCPUs (AMD EPYC).", "Our DFT code, r²SCAN DFPT Γ-point phonons with their ground state (8 atoms, 32 k-points): 12 min on 16 vCPUs (AMD EPYC).", "pydefect, finite-size charge corrections: 2 s on 4 vCPUs (Intel Xeon)."]}}